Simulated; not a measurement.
{"formula": "C3H7O5P", "space_group": "P2_1/c", "property": "effective masses", "method": {"name": "r²SCAN+rVV10 without spin–orbit coupling or phonons, as the bare bands' conductivity masses, averaged over each edge's carriers at 300 K", "program": "The DFT code and BoltzTraP2 26.3.1"}, "notes": ["A carrier's mass is the harmonic mean over directions.", "The distance to the next band is the least at one k-point, among the states within 0.1 eV of the edge.", "A density-of-states mass gives the effective density of states at 300 K, and can lie under the conductivity mass where a band isn't parabolic.", "Values are capped at 50 mₑ. A heavier mass is only rough, and the interpolation's noise can make it far too light.", "Coordinates of k are in the reciprocal axes of the conventional cell.", "The remaining notes are on the crystal's structure and ground state.", "In a crystal of molecules, the gap in r²SCAN+rVV10 was typically 35 to 45% narrower than by G₀W₀ in our tests."], "structure": {"cell": {"a": 5.815, "b": 5.153, "c": 19.462, "beta": 103.31}, "sites": [["C", "4e", 0.047, 0.2148, 0.4432], ["C", "4e", 0.0677, -0.0065, 0.395], ["C", "4e", 0.3203, 0.5764, 0.8936], ["H", "4e", 0.0297, 0.1709, 0.5903], ["H", "4e", 0.0358, 0.5519, 0.1571], ["H", "4e", 0.049, 0.4455, 0.288], ["H", "4e", 0.1849, 0.5758, 0.5261], ["H", "4e", 0.3453, 0.0706, 0.2091], ["H", "4e", 0.4081, 0.6885, 0.9399], ["H", "4e", 0.4253, 0.0985, 0.3924], ["P", "4e", 0.3309, 0.756, 0.8161], ["O", "4e", 0.1742, 0.7315, 0.5569], ["O", "4e", 0.2123, 0.473, 0.3186], ["O", "4e", 0.2165, 0.1657, 0.9785], ["O", "4e", 0.2137, 0.6112, 0.7496], ["O", "4e", 0.4014, 0.198, 0.1768]], "relaxed_in": "r²SCAN+rVV10", "starting_structure": "a measured one from the Crystallography Open Database"}, "values": {"electron_mass_mₑ": 5.9, "electron_masses_by_direction_mₑ": {"along b": 2.0, "along a": "over 50", "normal to the ab plane": "over 50"}, "electron_density_of_states_mass_mₑ": 11, "effective_density_of_conduction_states_at_300_K_per_cm3": 8.6e+20, "conduction_bottom_at": "zone-boundary point k = (0.5, 0.5, −0.5)", "distance_to_the_next_conduction_band_eV": 0.0, "hole_mass_mₑ": 9.6, "hole_masses_by_direction_mₑ": {"at 2° from a": 5.9, "along b": 13, "at 2° from the normal to the ab plane": 15}, "hole_density_of_states_mass_mₑ": 5.2, "effective_density_of_valence_states_at_300_K_per_cm3": 3e+20, "valence_top_at": "Γ", "distance_to_the_next_valence_band_eV": 0.0}, "ground_state": {"method": "r²SCAN+rVV10", "program": "dft", "energy_above_hull_meV_per_atom": 93, "magnetic_order": "none"}, "notes_on_the_results": {"notes": ["Electrons, whose edge lies at the zone-boundary point k = (0.5, 0.5, −0.5): 1.98 mₑ along b, 180 along a and 1400 normal to the ab plane, with a harmonic mean of 5.88. Their density-of-states mass, with all bands and valleys, is 10.6 mₑ. Two bands meet at the edge, to within 5 meV.", "The remaining notes are on the crystal's structure and ground state.", "Its volume ends 7% smaller than in the measured structure from which it began. The calculation leaves out thermal and zero-point expansion."], "on_the_method": {"known_error": "We have no test on crystals of molecules or on bands as narrow as its electrons' and holes', whose masses depend strongly on the functional, and whose real carriers often hop as small polarons."}}, "run_times": {"this_property": ["r²SCAN+rVV10 single point with band energies, 6 runs (64 atoms, 18 k-points): from 6 s (bands at 12 k-points) to 2.5 min (bands at 320 k-points) on 16 vCPUs, summing to 6.9 min.", "BoltzTraP2, band interpolation and Boltzmann transport (64 atoms, 9 bands, 188 irreducible k-points): 3 s on 4 vCPUs (AMD EPYC).", "Together these used 1.8 vCPU-hours."]}}